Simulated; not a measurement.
{"formula": "BaSrBi", "space_group": "P4/nmm", "property": "a calculation that gave no result", "of": {"calculation": "magnetocrystalline anisotropy", "settings": {"functional": "r2SCAN", "self-consistent": false}}, "method": {"name": "magnetocrystalline anisotropy, for the crystal as relaxed in r²SCAN+rVV10", "program": "dft"}, "caution": "The crystal's structure or ground state is in some doubt; see the notes after the results.", "structure": {"origin_choice": 2, "cell": {"a": 5.136, "c": 9.525}, "sites": [["Ba", "2c", 0.25, 0.25, 0.3544], ["Sr", "2a", 0.75, 0.25, 0], ["Bi", "2c", 0.25, 0.25, 0.7406]], "relaxed_in": "r²SCAN+rVV10", "starting_structure": "a calculated one from the Alexandria database"}, "ground_state": {"method": "r²SCAN+rVV10", "program": "dft", "energy_above_hull_meV_per_atom": 45, "magnetic_order": "antiferromagnetic"}, "notes_on_the_results": {"notes": ["The anisotropy is not settled, since the spins' response to spin–orbit coupling could not be solved.", "The remaining notes are on the crystal's structure and ground state.", "The crystal lies 45 meV per atom above another structure of this formula, one from our own calculations in space group I4/mmm.", "DFT often gives a metal weak moments that the real one lacks, so this one's may not be real.", "The ground state's bands, in r²SCAN+rVV10, touch or overlap only slightly, and that functional can close a real gap.", "Spin–orbit coupling takes the ground state's density of states at the Fermi level from 0.04 to 0.13 per eV per atom."]}, "run_times": {"this_calculation": ["r²SCAN single point with force-theorem magnetic anisotropy, stopped by an error (12 atoms, 98 k-points, spin-polarised): 67 s on 16 vCPUs (AMD EPYC)."]}}